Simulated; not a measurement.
{"title": "The residual resistivity of TiSi2 (C54) with a long-range order of 0.51", "composition, at.%": {"Ti": 33.3, "Si": 66.7}, "the perfect crystal": "TiSi2 (C54), Fddd (70)", "series": ["The residual resistivity of TiSi2 (C54) as it loses its order", "The residual resistivity of silicides with a long-range order of about 0.5"], "method": "The Kubo–Greenwood formula, summed by our own script on the levels and velocities of plane-wave PAW DFT in VASP 6.6.1, in r²SCAN, PBEsol and LDA, all on structures that PBEsol relaxed at 400 eV on 2×2×2 k-points. Each method has one self-consistent run on each cell, on 8 other inequivalent k-points, at 400 eV, with a Gaussian smearing of 0.1 eV and the PBE PAW datasets Si and Ti_pv. The runs have no spin, and no moments were tried. A periodic cell conducts perfectly by itself, so each one's conductivity, as a mean over directions, was summed with an added scattering rate η of 0.1 to 0.5 eV (a Lorentzian's half width), and fitted to 1/(ρ + aη) + cη. The result is the cells' mean ρ, and the extrapolation is our own. The atoms are at rest, so it leaves out phonons, as well as grain boundaries, surfaces, spin–orbit coupling and localisation beyond the cell.", "structures found by": "Three supercells of different shapes each had 70 Ti and 140 Si sites. In each, 23 random atoms of each element swapped places. The long-range order is 1 less the shares of each element's sites that hold the other, so that 0 is random. Each cell was shaken and relaxed on the learned potential PET-MAD, and PBEsol then relaxed its atoms and its cell. The disorder is frozen in, and wasn't annealed. We didn't calculate whether the crystal would hold so much, or would hold it in this form, so a real film may instead have other defects, clusters or a second phase.", "our tests": "We compared about 680 of our results with about 3 defects for each 100 sites, in PBEsol, with the dilute limit by another method and program, which they needn't match exactly. In hosts with ample carriers, about 530 defects with no spin gave a median of 0.99 times that limit, with four fifths between 0.78 and 1.22 times, and all between 0.3 and 2.5. Another 70 weak scatterers, whose limit is under 5 µΩ·cm, gave 0.8 to 2.3 times, and 34 that were run with spin 0.2 to 1.9. In semimetals and other hosts with few carriers, 46 gave 0.1 to 3.3 times. That leaves out the cases that we call unresolved and ten whose guests lay in another place, and no larger amount was compared. The functionals share these errors, so their spread is no bound on them.", "lab check": "This method narrowly passed its lab check on crystals. r²SCAN (or PBEsol, for three with moments) was off by a factor of 1.32 on average, where our limit for passing is 1.35, against the measured residual resistivities of 21 crystals with 2 to 26% of vacancies or solutes. It gave 0.6 to 1.3 times the measured value, but 3.5 times for one nitride whose perfect crystal is unstable. It put in the right order all ten pairs that differ only in amount, and whose measured values differ by over 20%. None had interstitials or exchanged atoms, and none was of NiAl, TiN, Ru, Mo, Rh or Ir.", "doubts": ["Some of these results are doubtful; see the notes after them."], "results": {"r²SCAN": {"the residual resistivity, in µΩ·cm": 168, "the same from each cell alone, µΩ·cm": [161, 173, 170], "the same from η of 0.2 to 0.6 eV, µΩ·cm": 167, "the same for the perfect crystal, which should give zero, µΩ·cm": 1.1, "states at the Fermi level, per eV and atom": 0.47, "the perfect crystal's states there": 0.36, "energy over the perfect crystal, eV per atom": 0.31}, "PBEsol": {"the residual resistivity, in µΩ·cm": 164, "the same from each cell alone, µΩ·cm": [157, 168, 167], "the same from η of 0.2 to 0.6 eV, µΩ·cm": 162, "the same for the perfect crystal, which should give zero, µΩ·cm": 1.4, "states at the Fermi level, per eV and atom": 0.52, "the perfect crystal's states there": 0.39, "energy over the perfect crystal, eV per atom": 0.314}, "LDA": {"the residual resistivity, in µΩ·cm": 165, "the same from each cell alone, µΩ·cm": [158, 168, 168], "the same from η of 0.2 to 0.6 eV, µΩ·cm": 163, "the same for the perfect crystal, which should give zero, µΩ·cm": 1.4, "states at the Fermi level, per eV and atom": 0.52, "the perfect crystal's states there": 0.4, "energy over the perfect crystal, eV per atom": 0.316}}, "the methods' range, as % of their mean": 2, "each element's rough share of the states at the Fermi level within the atoms' spheres, in r²SCAN, %": {"Ti": 80, "Si": 20}, "the relaxed cells, in PBEsol": {"density, g/cm³": 3.95, "the perfect crystal's density, g/cm³": 4.18, "swelling over the perfect crystal with as many sites, % by volume (unsure by 0.5 points or more)": 5.8, "the largest principal strain of any cell against the perfect crystal, at equal volumes, % (unsure by up to 2 points)": 5.2, "rms move of the atoms from their sites, Å": 0.55, "shortest and typical distance from an atom of the first element to the nearest of the second, Å": {"Ti–Ti": [2.55, 2.83], "Ti–Si": [2.42, 2.53], "Si–Si": [2.27, 2.45]}}, "the first cell": {"vectors, Å": [[-4.736, -12.408, 4.321], [4.961, 4.125, 13.182], [-12.068, 8.333, 4.246]], "atoms, Å": [["Si", -3.28, -9.33, 6.74], ["Si", -14.54, -2.58, 13.18], ["Si", -0.92, 2.08, 11.56], ["Si", -3.89, -3.32, 7.03], ["Si", -3.64, -0.84, 6.39], ["Si", -2.06, -2.65, 9.12], ["Si", -1.37, 0.33, 6.62], ["Si", -0.97, 3.04, 6.9], ["Si", -0.6, 1.44, 8.78], ["Si", -4.6, -5.79, 13.11], ["Si", -3.68, -7.38, 10.99], ["Si", -3.31, -4.72, 10.93], ["Si", -2.32, -6.96, 13.09], ["Si", -2.26, -1.55, 12.78], ["Si", -0.89, -3.65, 11.22], ["Si", -0.94, -0.6, 10.79], ["Si", 0.24, -2.76, 13.2], ["Si", 0.39, 3.03, 13.29], ["Si", 1.5, 3.54, 11.15], ["Si", 2.47, 1.41, 12.84], ["Si", -2.11, -5.55, 17.63], ["Si", -3.98, -5.7, 6.22], ["Si", -4.53, -8.81, 4.66], ["Si", -0.75, -7.32, 15.46], ["Si", -0.96, -4.54, 15.58], ["Si", -4.47, -11.33, 4.47], ["Si", -5.09, -5.3, 4.16], ["Si", -2.25, -3.83, 4.38], ["Si", 1.24, -0.65, 15.23], ["Si", -2.24, -6.48, 4.83], ["Si", -2.22, -1.31, 4.3], ["Si", 1.07, 0.85, 6.8], ["Si", -1.03, -3.19, 2.24], ["Si", -0.79, -0.6, 2.08], ["Si", -11.86, 5.55, 8.64], ["Si", -4.57, -9.67, 8.95], ["Si", -5.02, 1.64, 8.61], ["Si", -9.12, -5.69, 12.72], ["Si", -5.76, -1.94, 15.5], ["Si", -3.78, 4.61, 6.31], ["Si", -8.18, -4.9, 10.6], ["Si", -2.19, 5.14, 8.36], ["Si", -6.95, -1.6, 12.93], ["Si", -3.03, 2.18, 15.72], ["Si", -5.72, -3.21, 10.69], ["Si", -6.16, -0.64, 10.83], ["Si", -4.79, -2.8, 13.32], ["Si", -4.32, 2.61, 13.69], ["Si", -5.25, 2.11, 2.29], ["Si", -3.56, 1.0, 10.89], ["Si", -4.07, 3.57, 11.34], ["Si", -2.41, 1.08, 13.2], ["Si", -2.34, 6.62, 12.87], ["Si", -0.88, 5.1, 10.78], ["Si", 0.14, 5.55, 13.02], ["Si", -4.61, -1.11, 17.37], ["Si", -3.31, -3.44, 15.56], ["Si", -3.45, -0.67, 15.13], ["Si", -2.24, -2.51, 17.46], ["Si", -7.03, -0.78, 4.35], ["Si", -0.96, 0.79, 15.28], ["Si", -0.93, 3.56, 15.27], ["Si", -4.81, -2.81, 4.23], ["Si", -4.97, 2.5, 4.61], ["Si", -5.93, -5.99, 10.92], ["Si", -2.2, 3.48, 4.71], ["Si", -3.17, 0.68, 2.15], ["Si", -7.93, -8.63, 6.8], ["Si", -2.22, 1.11, 4.36], ["Si", -3.77, -1.56, 10.7], ["Si", -5.07, -4.65, 8.91], ["Si", -5.93, -7.27, 6.35], ["Si", -6.61, -4.47, 6.94], ["Si", -4.54, -7.02, 8.39], ["Si", -5.03, -1.03, 8.43], ["Si", -9.79, -2.36, 15.06], ["Si", -6.75, 7.68, 8.58], ["Si", -8.21, 4.92, 5.87], ["Si", -12.97, -4.99, 10.45], ["Si", -6.97, 5.25, 8.2], ["Si", -11.97, -1.76, 13.83], ["Si", -9.67, 0.51, 13.28], ["Si", -10.59, -3.34, 10.45], ["Si", -9.48, -3.1, 12.83], ["Si", -9.8, 3.04, 13.23], ["Si", -8.62, 0.21, 10.89], ["Si", -8.28, 3.15, 11.43], ["Si", -7.19, 0.99, 13.02], ["Si", -6.82, 7.29, 13.06], ["Si", -6.27, 4.54, 11.0], ["Si", -5.69, 6.9, 10.84], ["Si", -9.71, -1.74, 17.36], ["Si", -7.97, 0.0, 17.32], ["Si", -7.97, -3.92, 14.94], ["Si", -7.98, -0.81, 14.97], ["Si", -6.86, -3.37, 17.28], ["Si", -7.69, 3.23, 17.27], ["Si", -8.46, 1.94, 6.79], ["Si", -5.16, 4.42, 17.36], ["Si", -5.8, 1.13, 15.08], ["Si", -6.21, 3.67, 15.0], ["Si", -4.91, 1.32, 17.3], ["Si", -3.06, 5.65, 15.19], ["Si", -3.93, 7.9, 15.23], ["Si", -7.44, 1.63, 4.51], ["Si", -11.81, -5.53, 8.26], ["Si", -5.8, -2.67, 19.33], ["Si", -9.63, -7.01, 8.36], ["Si", -8.67, -3.07, 6.32], ["Si", -8.52, -0.54, 6.54], ["Si", -7.29, -2.61, 8.52], ["Si", -13.26, 0.58, 10.86], ["Si", -0.82, -5.05, 6.63], ["Si", -12.42, 1.56, 12.91], ["Si", -10.72, 6.8, 10.62], ["Si", -10.14, 5.6, 12.88], ["Si", 2.34, 2.17, 8.43], ["Si", -12.09, 0.18, 16.94], ["Si", -8.32, 8.63, 10.36], ["Si", -13.56, -0.62, 15.26], ["Si", -9.9, 4.19, 18.04], ["Si", -10.89, 1.47, 15.19], ["Si", -9.73, 1.76, 17.35], ["Si", -9.44, 7.26, 17.42], ["Si", -8.35, 5.29, 15.88], ["Si", -8.39, 8.01, 15.19], ["Si", -7.06, 6.09, 17.81], ["Si", -6.79, 11.11, 17.02], ["Si", -12.89, -2.44, 11.21], ["Si", -9.57, 5.54, 3.83], ["Si", -14.05, -1.65, 8.97], ["Si", -11.9, -0.37, 8.99], ["Si", -8.31, 1.26, 19.46], ["Si", -13.31, -0.16, 6.81], ["Si", -11.75, -2.93, 8.26], ["Si", -11.65, 2.58, 8.77], ["Si", -9.53, 4.64, 8.23], ["Si", -11.1, 3.53, 6.49], ["Si", -9.58, 1.2, 8.86], ["Si", -9.64, 7.15, 8.41], ["Ti", -1.22, -6.28, 10.95], ["Ti", -2.38, -8.26, 8.85], ["Ti", -15.07, -3.59, 10.84], ["Ti", -2.66, -5.16, 8.43], ["Ti", -2.67, -0.11, 8.78], ["Ti", -2.33, 3.01, 9.7], ["Ti", -3.14, -6.2, 15.34], ["Ti", 0.39, 3.86, 8.91], ["Ti", -1.23, -1.92, 15.15], ["Ti", -2.4, -4.18, 13.29], ["Ti", -3.45, -2.06, 2.13], ["Ti", 0.08, 0.04, 13.07], ["Ti", -5.7, -10.23, 6.58], ["Ti", 2.76, 4.18, 13.19], ["Ti", 1.23, 1.01, 10.5], ["Ti", -1.33, -2.46, 6.51], ["Ti", 1.24, -3.16, 15.88], ["Ti", 0.08, -0.07, 4.51], ["Ti", -3.33, 5.91, 10.6], ["Ti", -4.67, 4.2, 8.68], ["Ti", -6.02, 0.58, 6.35], ["Ti", -6.3, 3.34, 6.54], ["Ti", -6.95, -4.28, 12.72], ["Ti", -4.72, -0.01, 12.95], ["Ti", -2.09, 4.04, 13.0], ["Ti", -8.44, -6.0, 6.27], ["Ti", -4.45, -4.31, 17.85], ["Ti", -5.53, -4.59, 15.2], ["Ti", -6.06, -2.08, 6.33], ["Ti", -7.3, -3.89, 4.22], ["Ti", -3.41, 2.0, 6.55], ["Ti", -4.53, -0.03, 4.13], ["Ti", -7.15, -6.43, 8.69], ["Ti", -8.32, 1.78, 15.17], ["Ti", -10.93, -0.95, 11.6], ["Ti", -5.96, 6.28, 15.38], ["Ti", -7.8, 4.86, 13.34], ["Ti", -8.15, -1.96, 19.21], ["Ti", -4.52, 8.18, 12.71], ["Ti", -4.81, 5.19, 13.16], ["Ti", -10.98, -1.49, 6.03], ["Ti", -9.61, 2.97, 4.54], ["Ti", -10.63, -6.09, 10.54], ["Ti", -6.96, 3.98, 3.62], ["Ti", -8.19, -2.31, 10.79], ["Ti", -9.37, -4.34, 8.48], ["Ti", -11.08, -4.22, 6.07], ["Ti", -9.69, -1.45, 8.65], ["Ti", -6.02, 1.96, 11.03], ["Ti", -7.26, 0.1, 8.71], ["Ti", -7.6, 3.05, 9.06], ["Ti", 1.42, -1.78, 10.97], ["Ti", -0.03, -4.2, 8.9], ["Ti", -0.01, -1.03, 8.51], ["Ti", -8.32, 10.65, 14.97], ["Ti", -9.24, 7.97, 12.67], ["Ti", -10.53, 4.28, 10.61], ["Ti", -10.5, 2.47, 19.99], ["Ti", -11.91, -2.31, 16.44], ["Ti", -0.04, -5.72, 13.5], ["Ti", -13.47, 2.53, 6.77], ["Ti", -10.46, 3.89, 15.56], ["Ti", -10.62, 6.02, 6.23], ["Ti", -7.16, 8.6, 17.41], ["Ti", -14.13, -4.2, 8.3], ["Ti", -6.08, 9.18, 14.86], ["Ti", -10.65, -0.13, 19.02], ["Ti", -10.7, 1.79, 11.13], ["Ti", -8.22, 6.07, 10.28], ["Ti", -10.96, 0.98, 6.75]]}, "notes_on_the_results": {"doubts": ["In the relaxation up to 36% of a cell's atoms on sites moved by over 0.6 Å, so the lattice has partly rebuilt itself, and the name says only how it began.", "A cell changed its shape by 5%, which a film's surroundings might not allow.", "A relaxation stopped early, with forces of up to 0.16 eV/Å and pressures of up to 0.2 GPa."]}, "run_times": ["relaxations with the learned potential PET-MAD, and not DFT, 4 runs (210 atoms): 32 to 288 s each on 4 vCPUs (AMD EPYC, Intel Xeon).", "PBEsol relaxation, in VASP, 10 runs (210 atoms): 601 to 8,243 s each on 32 vCPUs (AMD EPYC, Intel Xeon).", "r²SCAN single point with optical matrix elements, in VASP, 6 runs (210 atoms): 2,737 to 3,274 s each on 32 vCPUs (AMD EPYC, Intel Xeon).", "PBEsol single point with optical matrix elements, in VASP, 6 runs (210 atoms): 1,251 to 2,320 s each on 32 vCPUs (AMD EPYC).", "LDA single point with optical matrix elements, in VASP, 6 runs (210 atoms): 875 to 2,947 s each on 32 vCPUs (AMD EPYC, Intel Xeon)."]}